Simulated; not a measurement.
{"formula": "LiPtBi2", "space_group": "P-3m1", "property": "orbital make-up of the electronic states", "method": {"name": "r²SCAN, with Löwdin's projections of the states", "program": "our DFT code", "known_error": "In our tests on 61 crystals, our DFT code and VASP agreed within 0.05 eV on a centre and 1 point on a share nine times in ten, but another choice of orbitals often changes a share by 10 to 60% of itself, and typically moves a centre by 0.1 eV, or by 0.3 for an early metal's d and 0.7 for a metal's p."}, "notes": ["Our DFT code projects the states on free atoms' orbitals, made orthogonal by Löwdin's method, and our own script averages over energy, so counts and shares are approximate.", "A shell's centre is the mean energy of the middle 80% of its filled states, over all its element's atoms, and its marks are the means around their 10% and 90% points. Its count includes its share of the bonds, so a formally empty shell has one too.", "Energies are from the Fermi level, and states are counted down to −12 eV, or −17 for Bi 6s and Bi 6p. A shell may have gaps between its marks, so its centre is a mean and needn't be a level. Weight in a distant band can pull a mark far out, and the centre too.", "Densities of states are of both spins, and are converged to about 5%, except beside narrow peaks and in dips. Those at the Fermi level are averaged over about 0.1 eV, so beside a steep edge they take in its tail.", "The rest of the states lies in shells that aren't named, such as most elements' outer s, or in no orbital, as between the atoms. Most metals' empty p shells aren't projected on, so their neighbours' counts and shares take in part of that weight.", "These states are calculated without spin–orbit coupling, which would split Bi 6p and Pt 5d."], "structure": {"cell": {"a": 4.387, "c": 5.59}, "sites": [["Li", "1a", 0, 0, 0], ["Pt", "1b", 0, 0, 0.5], ["Bi", "2d", "1/3", "2/3", 0.2799]], "relaxed_in": "r²SCAN", "starting_structure": "a calculated one, made by putting other elements into a structure from the Materials Project or the Crystallography Open Database and relaxing it with the learned potential PET-OMat"}, "values": {"filled_shells": {"Pt 5d": {"electrons_per_atom": 9.1, "centre_eV": -3.58, "lower_mark_eV": -4.8, "upper_mark_eV": -2.0}, "Bi 6s": {"electrons_per_atom": 1.8, "centre_eV": -11.15, "lower_mark_eV": -12.4, "upper_mark_eV": -6.4}, "Bi 6p": {"electrons_per_atom": 3.4, "centre_eV": -2.98, "lower_mark_eV": -5.4, "upper_mark_eV": -0.6}}, "states_at_the_fermi_level_per_eV_per_atom": 0.29, "mean_states_per_eV_per_atom_in_ranges_from_the_fermi_level": {"−1.5 to 0 eV": 0.42, "−0.3 to 0 eV": 0.31, "0 to 0.3 eV": 0.3, "0 to 1.5 eV": 0.36}, "shares_at_the_fermi_level_percent": {"Bi 6p": 76, "Pt 5d": 11, "Bi 6s": 3, "the rest": 10}, "states_at_the_fermi_level_per_eV_per_atom_of_its_element": {"Pt 5d": 0.13, "Bi 6s": 0.018, "Bi 6p": 0.44}}, "ground_state": {"method": "r²SCAN", "program": "our DFT code", "energy_above_hull_meV_per_atom": 0, "magnetic_order": "none"}, "notes_on_the_results": {"notes": ["Within 1.5 eV of the Fermi level the density of states, per eV and atom and averaged over about 0.1 eV, is highest (0.54) at the lower end of that range. Within 1.5 eV of the Fermi level it is lowest (0.25) at +0.70 eV."]}, "run_times": {"this_property": ["Our DFT code, r²SCAN single point with density of states (4 atoms, 567 k-points, 3,468-point k-mesh for the density of states): 29 s on 4 vCPUs (Intel Xeon)."]}}